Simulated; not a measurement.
{"formula": "C11H9N5OS", "space_group": "P-1", "property": "spin–orbit splittings at the band edges", "method": {"name": "r²SCAN with spin–orbit coupling", "program": "dft", "known_error": "In our tests on 11 semiconductors with no atom heavier than tellurium, r²SCAN's split-off energies were typically 5% under the measured ones (in Carrier and Wei, arXiv:cond-mat/0403409), while its gaps are usually too narrow, and its spin splittings have had only one test against measurement (Sakano et al., arXiv:1205.3005)."}, "notes": ["The bands, and so the gap, were made self-consistent with spin–orbit coupling, with no atom moved.", "The crystal has an inversion, which with time reversal keeps every level twofold, so no band's spins are split.", "Coordinates of k are in the reciprocal axes of the conventional cell.", "The remaining notes are on the crystal's structure and ground state.", "In a crystal of molecules, the gap in r²SCAN+rVV10 was typically 35 to 45% narrower than by G₀W₀ in our tests."], "structure": {"cell": {"a": 7.825, "b": 8.652, "c": 8.683, "alpha": 106.67, "beta": 97.22, "gamma": 95.15}, "sites": [["C", "2i", 0.0005, 0.3762, 0.2942], ["C", "2i", 0.0232, 0.7873, 0.7973], ["C", "2i", 0.0755, 0.5104, 0.7673], ["C", "2i", 0.1211, 0.8362, 0.9524], ["C", "2i", 0.1761, 0.5595, 0.9222], ["C", "2i", 0.1967, 0.7234, 0.0148], ["C", "2i", 0.2631, 0.4441, 0.9864], ["C", "2i", 0.2884, 0.0376, 0.4586], ["C", "2i", 0.3458, 0.4632, 0.142], ["C", "2i", 0.4201, 0.2204, 0.3688], ["C", "2i", 0.4803, 0.7193, 0.7413], ["H", "2i", 0.0297, 0.123, 0.2532], ["H", "2i", 0.054, 0.3827, 0.6971], ["H", "2i", 0.0791, 0.4155, 0.4141], ["H", "2i", 0.143, 0.9635, 1.0232], ["H", "2i", 0.2745, 0.7635, 0.1348], ["H", "2i", 0.279, 0.219, 0.6846], ["H", "2i", 0.3621, 0.561, 0.2545], ["H", "2i", 0.3929, 0.6105, 0.6687], ["H", "2i", 0.4049, 0.8127, 0.8006], ["O", "2i", 0.3613, 0.0592, 0.3282], ["N", "2i", 0.2839, 0.2929, 0.8926], ["N", "2i", 0.3043, 0.1875, 0.5639], ["N", "2i", 0.3741, 0.2191, 0.9799], ["N", "2i", 0.3881, 0.3022, 0.509], ["N", "2i", 0.4116, 0.3225, 0.1313], ["S", "2i", 0.2046, 0.8609, 0.4699]], "relaxed_in": "r²SCAN+rVV10", "starting_structure": "a measured one from the Crystallography Open Database"}, "values": {"r²SCAN_gap_without_the_coupling_eV": 3.48, "r²SCAN_gap_with_the_coupling_eV": 3.48, "valence_top_at": "near k = (0.08, −0.29, 0.54)", "conduction_bottom_at": "near k = (0.13, 0, −0.21)", "valence_spin_splitting_meV": 0, "valence_spin_splitting_coefficient_α_eV_Å": 0, "conduction_spin_splitting_meV": 0, "conduction_spin_splitting_coefficient_α_eV_Å": 0}, "ground_state": {"method": "r²SCAN+rVV10", "program": "dft", "energy_above_hull_meV_per_atom": 286, "magnetic_order": "none"}, "notes_on_the_results": {"notes": ["Without the coupling, neither edge is a threefold level that lies clear of the other bands, so no split-off energy is given.", "The remaining notes are on the crystal's structure and ground state.", "Its volume ends 6% smaller than in the measured structure from which it began. The calculation leaves out thermal and zero-point expansion."]}, "run_times": {"this_property": ["r²SCAN single point, 2 runs (54 atoms): 7 s (18 k-points) and 25 s (96 k-points) on 16 vCPUs (Intel Xeon).", "r²SCAN single point with band energies, 3 runs (54 atoms, 18 k-points): from 6 s (bands at 15 k-points) to 26 s (bands at 107 k-points) on 16 vCPUs, summing to 56 s.", "r²SCAN+SOC single point with band energies (54 atoms, 18 k-points, with a search for the band edges over many further k-points): 16 s on 16 vCPUs (AMD EPYC).", "Together these used 28 vCPU-minutes."]}}